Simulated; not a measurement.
{"formula": "CaYRh2Zn", "space_group": "Imm2", "property": "phonon spectrum", "method": {"name": "harmonic phonons by finite displacements in r²SCAN", "program": "The DFT code for the forces and phonopy 4.13 for the interpolation, with our own scripts for the force constants and sums", "known_error": "In our tests on crystals that r²SCAN makes metals without moments, the entropy at 298 K was typically 2% from the measured one and at worst 13% too low (13 crystals), the highest optical frequency at Γ, without any longitudinal shift, typically 4% and at worst 14% (14), and the zone's boundary wasn't tested."}, "notes": ["The force constants are from frozen waves at 5 distinct wavevectors, on a superlattice that is at least 8 Å across.", "The electrons are smeared by 0.15 eV, which weakens any anomaly that comes from the Fermi surface.", "On a superlattice under 10 Å across the displacements may be off by 5% or more, since it has few of the long waves on which they rest.", "The sums over the modes are given whether or not the crystal survives to each temperature, and leave out anharmonicity, thermal expansion and the electrons' part.", "The k-points can move a metal's low modes far: in our tests a denser mesh raised one by half in one metal, and made a large imaginary one real in another.", "An instability that the Fermi surface causes between the calculated wavevectors could be missed, as could a weak one to a uniform strain.", "The Debye temperature is that of a Debye spectrum with the same mean frequency, and can lie far from the usual one, which rests on the sound waves.", "The dispersion's lines are in the reciprocal axes of the conventional cell, and run from Γ up to the wave that doubles the primitive cell. A point with * is interpolated, which is least sure for the lowest branches, and can make a real mode imaginary. On a superlattice under 10 Å across, a low mode with * can be off by half or more, as one was in our test of HfVGe.", "Wavevectors q are in the reciprocal axes of the conventional cell."], "structure": {"cell": {"a": 4.079, "b": 5.812, "c": 8.358}, "sites": [["Ca", "2a", 0, 0, 0], ["Y", "2a", 0, 0, 0.4049], ["Rh", "4d", 0, 0.2648, 0.7062], ["Zn", "2b", 0, 0.5, 0.2073]], "relaxed_in": "r²SCAN", "starting_structure": "a calculated one from the Open Quantum Materials Database"}, "values": {"has_imaginary_modes": false, "highest_frequency_cm-1": 243, "optical_frequencies_at_gamma_cm-1": [92, 114, 120, 120, 121, 123, 152, 169, 171, 181, 221, 229], "frequencies_at_zone_boundary_cm-1": {"q = (0, 0, 1)": [47, 68, 86, 93, 99, 99, 120, 122, 131, 154, 158, 162, 220, 222, 231], "q = (0, 1/2, 1/2)": [59, 72, 84, 98, 104, 110, 115, 119, 131, 148, 164, 169, 184, 220, 227], "q = (1/2, 0, 1/2)": [67, 79, 81, 87, 109, 112, 115, 127, 133, 142, 171, 189, 199, 208, 238], "q = (1/2, 1/2, 0)": [74, 76, 86, 90, 96, 105, 106, 133, 134, 150, 182, 189, 203, 206, 239]}, "dispersion_cm-1": {"(ζ, 0, 0)": {"ζ = 0": [0, 0, 0, 92, 114, 120, 120, 121, 123, 152, 169, 171, 181, 221, 229], "ζ = 1/4*": [45, 48, 90, 95, 99, 103, 105, 120, 137, 150, 173, 182, 185, 204, 241], "ζ = 1/2*": [70, 78, 86, 91, 97, 108, 117, 127, 136, 143, 169, 190, 197, 207, 241], "ζ = 3/4*": [56, 85, 90, 91, 106, 110, 111, 119, 133, 136, 166, 188, 206, 219, 231], "ζ = 1": [47, 68, 86, 93, 99, 99, 120, 122, 131, 154, 158, 162, 220, 222, 231]}, "(0, ζ, 0)": {"ζ = 0": [0, 0, 0, 92, 114, 120, 120, 121, 123, 152, 169, 171, 181, 221, 229], "ζ = 1/4*": [15, 28, 66, 100, 112, 113, 116, 124, 125, 149, 168, 169, 179, 220, 229], "ζ = 1/2*": [38, 55, 94, 100, 109, 111, 117, 119, 126, 148, 164, 168, 185, 220, 229], "ζ = 3/4*": [60, 67, 78, 97, 99, 107, 116, 120, 132, 152, 162, 163, 207, 221, 230], "ζ = 1": [47, 68, 86, 93, 99, 99, 120, 122, 131, 154, 158, 162, 220, 222, 231]}, "(0, 0, ζ)": {"ζ = 0": [0, 0, 0, 92, 114, 120, 120, 121, 123, 152, 169, 171, 181, 221, 229], "ζ = 1/4*": [18, 24, 48, 91, 110, 118, 119, 123, 124, 153, 165, 170, 189, 221, 228], "ζ = 1/2*": [34, 45, 86, 88, 105, 111, 113, 122, 128, 154, 161, 167, 203, 222, 227], "ζ = 3/4*": [44, 61, 85, 95, 103, 105, 114, 120, 130, 154, 159, 164, 215, 222, 229], "ζ = 1": [47, 68, 86, 93, 99, 99, 120, 122, 131, 154, 158, 162, 220, 222, 231]}}, "density_of_states": {"bin_width_cm-1": 20, "percent_of_modes": [0, 1, 3, 9, 14, 20, 13, 6, 9, 10, 8, 7, 1]}, "mean_frequency_cm-1": 135, "mean_frequency_by_element_cm-1": {"Ca": 182, "Y": 118, "Rh": 112, "Zn": 149}, "debye_temperature_of_the_mean_frequency_K": 259, "widest_gap_cm-1": 0, "zero_point_energy_meV_per_atom": 25.1, "vibrational_free_energy_meV_per_atom": {"50 K": 24, "100 K": 19, "200 K": -3, "298 K": -38, "600 K": -187, "1000 K": -444}, "vibrational_entropy_J_per_K_mol_atoms": {"50 K": 4.6, "100 K": 14.3, "200 K": 28.8, "298 K": 38.2, "600 K": 55.3, "1000 K": 67.9}, "isochoric_heat_capacity_J_per_K_mol_atoms": {"50 K": 9.5, "100 K": 18.2, "200 K": 22.9, "298 K": 24.0, "600 K": 24.7, "1000 K": 24.9}, "isochoric_specific_heat_at_298_K_J_per_g_K": 0.299, "mean_on_site_force_constant_N_per_m": {"Ca": 83, "Y": 80, "Rh": 86, "Zn": 99}, "rms_displacement_along_one_axis_at_298_K_Å": {"Ca": 0.097, "Y": 0.095, "Rh": 0.097, "Zn": 0.1}, "rms_displacement_along_one_axis_at_0_K_Å": {"Ca": 0.051, "Y": 0.042, "Rh": 0.041, "Zn": 0.046}, "rms_displacement_by_axis_at_298_K_Å": {"Ca": {"a": 0.099, "b": 0.096, "c": 0.094}, "Y": {"a": 0.094, "b": 0.095, "c": 0.096}, "Rh": {"a": 0.095, "b": 0.094, "c": 0.103}, "Zn": {"a": 0.083, "b": 0.1, "c": 0.115}}}, "ground_state": {"method": "r²SCAN", "program": "dft", "energy_above_hull_meV_per_atom": 0, "magnetic_order": "none"}, "notes_on_the_results": {"notes": ["The zone's boundary is listed only where a wave doubles the cell. The softest mode there has 84% of its kinetic energy on Rh and 14% on Zn, and moves the atoms mostly along b. Rh moves furthest.", "The spectrum has no gap wider than 6 cm⁻¹."]}, "run_times": {"this_property": ["r²SCAN single point, 43 runs: from 15 s (5 atoms, 960 k-points) to 78 s (10 atoms, 480 k-points) on 16 vCPUs, summing to 25 min.", "phonopy, phonon spectrum and thermal properties from given force constants (5 atoms): 1 s on 4 vCPUs (AMD EPYC).", "phonopy, phonon density of states from given force constants (5 atoms): 2 s on 4 vCPUs (Intel Xeon).", "phonopy, phonon dispersion from given force constants (5 atoms): 1 s on 4 vCPUs (Intel Xeon).", "Together these used 6.6 vCPU-hours."]}}